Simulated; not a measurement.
{"formula": "Ba2US6", "space_group": "P4_2/nmc", "property": "magnetic ground state among collinear orders", "method": {"name": "r²SCAN+rVV10", "program": "dft", "known_error": "On compounds of Ce, Yb and the actinides in our tests, it told rightly whether a magnet has a net moment or is an antiferromagnet in 29 of 41, and gave moments to 30 of 43 that have no magnetic order."}, "notes": ["The moments are spins alone, and a site's is that within a sphere whose radius is about 0.4 of its atom's shortest bond.", "A label such as S1 counts that element's sites, in the structure's order.", "The values with spin–orbit coupling rest on a further run, with no atom moved and the spins started along c. All the others leave it out.", "A partly filled 5f shell has several states in r²SCAN, and a calculation can end in one that is up to 0.1 eV per atom above the lowest, with another gap and another ranking of the magnetic orders.", "The moments on uranium are the spins alone, without the orbital moment, which opposes the spin and is usually as large or larger. The real moments on uranium, and their order, may be quite different, or they may vanish.", "r²SCAN puts the filled 5f levels of uranium too high and the empty ones too low, so the real gap may be much wider than r²SCAN's.", "With spin–orbit coupling a gap in r²SCAN+rVV10 is usually too narrow, so it needn't be nearer the real one than the gap without."], "caution": "Some of these results are doubtful; see the notes after them.", "values": {"magnetic_order": "ferromagnetic", "kind_of_order_is_decided_in_this_method": false, "net_moment_μB_per_formula_unit": 2.0, "magnetisation_T": 0.1, "site_moments_μB": {"U": 1.87, "S1": [-0.01, -0.04]}, "with_spin_orbit": {"sizes_of_spin_moments_μB": {"U": 1.76}, "net_spin_moment_μB_per_formula_unit": 1.9}, "without_it_on_the_same_k_points": {"sizes_of_spin_moments_μB": {"U": 1.87}, "net_spin_moment_μB_per_formula_unit": 2.0}, "list_of_orders_from_another_structure_or_filling": [{"order": "parallel spins", "energy_meV_per_magnetic_atom": 0}, {"order": "spins opposed in none of the U–U pairs at 5.42 Å, none at 5.47 Å, all at 8.74 Å and none at 8.78 Å", "energy_meV_per_magnetic_atom": 0.1}, {"order": "spins opposed in none of the U–U pairs at 5.42 Å, none at 5.47 Å, none at 8.74 Å and all at 8.78 Å", "energy_meV_per_magnetic_atom": 0.1}, {"order": "spins opposed in none of the U–U pairs at 5.42 Å, none at 5.47 Å, all at 8.74 Å and all at 8.78 Å", "energy_meV_per_magnetic_atom": 0.2}, {"order": "spins opposed in all of the U–U pairs at 5.42 Å, all at 5.47 Å, half at 8.74 Å and half at 8.78 Å", "energy_meV_per_magnetic_atom": 12.8}]}, "structure": {"origin_choice": 2, "cell": {"a": 5.444, "c": 15.74}, "sites": [["Ba", "4c", 0.75, 0.25, 0.116], ["U", "2a", 0.75, 0.25, 0.75], ["S", "4d", 0.25, 0.25, 0.2274], ["S", "8g", 0.25, 0.559, 0.4166]], "relaxed_in": "r²SCAN+rVV10", "starting_structure": "a measured one from the Crystallography Open Database"}, "ground_state": {"method": "r²SCAN+rVV10", "program": "dft", "energy_above_hull_meV_per_atom": 0}, "notes_on_the_results": {"notes": ["By their coarse meshes of k-points, the list's energies can be several meV off.", "The runs in the list of orders had another structure, spin state or filling of the orbitals than the ground state, so their energies don't measure the coupling of its spins.", "In a separate calculation of its elastic constants at 0 K, a strain lowered the structure's energy, so it came out mechanically unstable. These values are for it undistorted.", "The magnetic order is undecided, since the lowest states are too close to rank with confidence. One of them has opposed spins and no net moment, and the values are for another. The pairs that S bridges at over 140° are U–S–U at 5.44 Å (165°).", "This is the lowest state found from 15 collinear starts. The list's distances and energies, per U, are from rougher runs with fewer k-points, on one structure close to the final one. With the two compared states relaxed and with the full k-points, the best other state of short period lies 0.2 meV per U higher. An order that turns over less often, as with two layers up and two down, lies closer to parallel spins, at +0.1 meV per U with the full k-points, but isn't counted as the best other state. The list leaves out further states, from +4.2 up.", "Parallel spins gain 114 meV per U on leaving the crystal's symmetry, under which the electrons share a degenerate level's orbitals equally. That comes from filling some of those orbitals rather than others, together with the distortion, and mostly from the filling if the atoms hardly move.", "Spin–orbit coupling, which the search of orders leaves out, splits an f shell's levels by itself, so the real crystal may gain nothing by distorting.", "A distortion to a lower symmetry strains the crystal by up to 0.5% and shifts atoms by up to 0.02 Å, which is averaged out in the structure that is given."]}}